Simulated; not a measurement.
{"material": "amorphous As₂₈Sb₂₇Te₄₅", "family": "selector and phase-change alloys", "design": {"base": "Te", "second": "As", "second_percent": 28, "third": "Sb", "third_percent": 27, "fourth": null, "fourth_percent": 0}, "nominal_atomic_percent": {"As": 28.0, "Sb": 27.0, "Te": 45.0}, "method": "One cell of this glass, which learned potentials quenched from the melt and DFT then relaxed. One cell's values scatter about the glass's. The melts were cooled under a load, which was chosen to bring six trial glasses near their measured densities. So fast a quench leaves more disorder than a real glass has, and the composition may really crystallise or unmix. VASP then calculated the cells in r²SCAN+rVV10 at one k-point, without spin. A cell counts as relaxed if no force is over 0.15 eV/Å. A learned potential proposes how the ions follow a strain or a field, and directions in which it slides are pinned. That can leave one cell's modulus a fifth too high. The moduli are Voigt's averages, an upper bound. Neighbours are counted within 0.4 Å of the sum of their covalent radii but not across four-membered rings, and their means are over the atoms. The mean bond length averages each kind of bond's median. The formation energy is from the elements' crystals and molecules, whose runs had their own cutoff and k-meshes, with no correction. The electrons' responses are plain r²SCAN's. The spectrum is of independent electrons on a finer mesh, with the empty bands raised by HSE06's shift. Tauc's line is fitted where α is 100,000 to 400,000 per cm. The index is at 1550 nm, from that spectrum alone. The index leaves out the defects' absorption, below the Tauc gap or under 0.25 eV in r²SCAN. A nearly gapless cell's index can be a fifth from the others'.", "check_against_measurements": {"summary": "Against measurements on chalcogenide films and glasses, this method's mean error, and its root-mean-square error in a change, were: density 3% low and 4% (32 cases, and 1 with no value); Young's modulus 14% low and 20% (32 cases); index 7% high and 11% (18 cases); dielectric constant κ 4% high and 24% (8 cases, and 2 with no value); Tauc gap 22% low and 29% (27 cases). Over amorphous materials of all sorts, they were 1% high and 2% for 50 bond lengths, and 1% high and 13% for 53 coordination numbers. Between like materials the Tauc gap did no better than predicting no change. There were too few cases to judge dielectric constant κ. No formation energy or thermal conductivity was compared.", "properties": {"density": {"bar": "met", "least_change_taken_as_resolved": "10%"}, "Young's modulus": {"bar": "missed, with an error in a change of 20%, against a bar of 13% and 44% for predicting no change", "least_change_taken_as_resolved": "22%"}, "refractive index": {"bar": "missed, with an error in a change of 11%, against a bar of 3.5% and 22% for predicting no change", "least_change_taken_as_resolved": "13%"}, "mean bond length": {"bar": "missed, with an error in a change of 2.7% among films, against a bar of 2% and 22% for predicting no change", "least_change_taken_as_resolved": "4%"}, "mean coordination number": {"bar": "missed, with an error in a change of 13% (15% among films), against a bar of 10% and 69% for predicting no change", "least_change_taken_as_resolved": "17%"}}, "failed": {"Tauc gap, between like materials": "an error in a change of 29%, against a bar of 9% and 24% for predicting no change"}}, "atoms_in_the_cell": {"As": 27, "Sb": 27, "Te": 44}, "density_g_per_cm3": 5.773, "youngs_modulus_gpa": 24.303, "mean_coordination": 2.673, "mean_bond_length_angstrom": 2.776, "formation_energy_ev_per_atom": 0.049, "refractive_index": 5.382, "tauc_gap_ev": 0.499, "bulk_modulus_gpa": 20.96, "shear_modulus_gpa": 9.299, "electronic_dielectric_constant": 22.303, "hse06_gap_between_levels_at_gamma_ev": 0.845, "failures": [], "structure_from_the_learned_potential": {"cubic_cell_side_angstrom": 14.536, "positions_angstrom": {"As": [[5.96, 10.304, 2.519], [3.081, 5.733, 4.907], [13.606, 3.007, 4.431], [9.631, 5.245, 7.341], [7.505, 13.295, 10.727], [4.857, 8.715, 5.721], [11.409, 8.357, 7.744], [13.708, 5.411, 3.908], [10.409, 7.517, 4.303], [3.529, 7.925, 3.761], [11.234, 8.424, 11.628], [12.268, 12.781, 7.602], [5.72, 12.268, 12.09], [2.476, 2.701, 6.258], [0.442, 3.844, 7.089], [9.544, 12.534, 12.486], [7.987, 7.418, 4.77], [1.436, 9.108, 4.344], [10.27, 3.049, 6.395], [10.797, 5.035, 9.571], [11.479, 6.39, 6.213], [0.771, 5.969, 5.778], [12.345, 0.874, 13.577], [1.398, 2.198, 4.052], [14.12, 10.809, 1.108], [6.161, 10.668, 4.922], [0.31, 4.995, 1.755]], "Sb": [[0.461, 0.081, 9.474], [12.084, 2.368, 8.244], [7.856, 11.247, 9.001], [1.201, 4.843, 9.499], [13.294, 13.848, 1.989], [6.794, 2.426, 1.116], [5.172, 13.956, 7.283], [3.884, 7.21, 0.191], [8.352, 1.779, 7.874], [9.186, 6.751, 10.897], [9.519, 5.743, 13.671], [2.855, 9.339, 11.46], [9.819, 0.092, 14.24], [4.906, 5.375, 11.583], [0.841, 12.547, 13.127], [4.379, 13.516, 1.071], [1.894, 11.043, 2.532], [3.06, 1.555, 12.365], [10.187, 10.863, 2.179], [13.653, 8.664, 14.079], [11.501, 2.846, 11.938], [12.52, 11.258, 5.365], [8.236, 4.68, 4.196], [7.584, 10.967, 13.518], [2.802, 10.265, 6.441], [5.548, 4.988, 7.882], [7.061, 0.181, 4.39]], "Te": [[4.182, 3.742, 13.914], [11.391, 11.742, 14.263], [8.929, 1.734, 2.942], [3.574, 10.039, 14.19], [2.65, 4.192, 2.778], [4.186, 12.391, 4.624], [2.532, 13.268, 10.917], [13.76, 9.018, 6.86], [1.731, 0.474, 0.114], [0.064, 9.87, 11.595], [12.285, 5.115, 13.585], [9.984, 10.126, 5.934], [13.061, 0.404, 6.375], [3.701, 3.358, 9.346], [2.302, 6.683, 12.355], [12.929, 6.492, 9.438], [8.724, 13.784, 6.631], [13.041, 13.618, 11.766], [10.834, 10.592, 10.298], [9.978, 8.54, 13.993], [7.5, 8.185, 2.303], [6.154, 2.443, 5.963], [5.648, 0.113, 13.349], [0.05, 11.965, 8.517], [7.271, 12.549, 1.864], [10.519, 0.605, 9.796], [4.908, 7.509, 9.174], [0.415, 2.867, 11.431], [8.802, 2.487, 12.93], [11.0, 13.229, 3.584], [5.938, 0.654, 9.783], [12.571, 9.333, 2.698], [0.998, 7.494, 1.426], [4.971, 11.397, 8.526], [6.282, 4.954, 2.188], [7.005, 9.512, 11.093], [2.294, 0.16, 7.086], [0.62, 13.144, 4.043], [10.462, 5.337, 2.61], [12.863, 2.157, 2.056], [6.396, 7.082, 13.327], [7.338, 4.299, 9.956], [2.264, 7.936, 8.339], [4.654, 1.258, 2.671]]}}, "structure_relaxed_by_dft": {"cubic_cell_side_angstrom": 14.647, "positions_angstrom": {"As": [[6.142, 10.383, 2.522], [3.116, 5.744, 4.983], [13.559, 3.206, 4.488], [9.756, 5.274, 7.406], [7.344, 13.609, 10.999], [4.944, 8.791, 5.771], [11.666, 8.175, 7.888], [13.832, 5.604, 3.886], [10.583, 7.575, 4.417], [3.574, 7.917, 3.834], [11.286, 8.448, 11.895], [12.325, 12.9, 7.582], [5.685, 12.361, 12.352], [2.391, 2.722, 6.305], [0.395, 3.936, 7.109], [9.634, 12.199, 12.688], [8.138, 7.424, 4.828], [1.454, 9.026, 4.5], [10.318, 3.029, 6.491], [10.843, 5.017, 9.686], [11.703, 6.328, 6.265], [0.788, 6.088, 5.792], [12.393, 1.039, 13.834], [1.199, 2.284, 4.133], [14.208, 10.863, 1.396], [6.288, 10.724, 4.945], [0.309, 5.117, 1.712]], "Sb": [[0.282, 0.277, 9.7], [12.189, 2.294, 8.289], [7.487, 11.568, 9.186], [1.219, 4.92, 9.512], [13.547, 14.126, 1.796], [6.416, 2.671, 0.989], [4.979, 14.133, 7.378], [4.162, 7.08, 0.088], [8.403, 1.596, 7.785], [9.309, 6.771, 11.056], [9.639, 5.685, 13.803], [3.047, 9.46, 11.63], [9.734, 0.537, 14.379], [5.119, 5.281, 11.458], [0.679, 12.831, 13.315], [3.316, 13.907, 1.283], [1.958, 10.858, 2.602], [3.423, 1.376, 12.342], [10.402, 10.881, 2.388], [13.785, 8.837, 14.36], [11.944, 3.005, 11.993], [12.876, 11.271, 5.467], [8.354, 4.728, 4.139], [7.487, 10.783, 13.641], [2.852, 10.289, 6.499], [5.539, 4.722, 7.661], [7.342, 14.624, 4.095]], "Te": [[4.104, 3.807, 14.036], [11.557, 11.785, 14.441], [9.082, 1.743, 2.506], [3.843, 9.961, 14.314], [2.559, 4.208, 2.832], [4.355, 12.507, 4.735], [2.374, 13.463, 11.107], [13.958, 9.228, 7.326], [1.436, 0.915, 14.515], [0.221, 10.007, 11.878], [12.484, 5.258, 13.634], [10.251, 10.245, 5.724], [13.154, 0.408, 6.349], [3.601, 3.34, 9.297], [2.579, 6.705, 12.341], [12.988, 6.521, 9.577], [8.96, 13.822, 6.37], [12.958, 13.933, 11.879], [10.603, 10.772, 10.701], [10.014, 8.518, 14.216], [7.722, 8.28, 2.356], [6.284, 2.235, 5.79], [5.437, 14.522, 13.898], [14.518, 12.221, 8.854], [7.595, 12.489, 1.74], [10.626, 0.541, 9.824], [5.194, 7.3, 9.044], [0.508, 3.052, 11.632], [8.935, 2.629, 12.723], [11.392, 13.323, 3.526], [5.668, 0.784, 10.049], [12.761, 9.146, 2.783], [1.233, 7.53, 1.208], [4.668, 11.651, 8.74], [6.182, 5.088, 2.348], [6.755, 9.556, 11.116], [2.106, 0.164, 7.138], [1.09, 13.455, 3.634], [10.564, 5.398, 2.555], [12.858, 2.276, 2.107], [6.607, 6.929, 13.258], [7.452, 4.204, 9.649], [2.532, 7.884, 8.365], [4.59, 1.289, 2.84]]}}, "run_times": ["melt and quench on a learned NEP in LAMMPS, and an anneal on PET-MAD-S 1.6, 6 runs (98 to 102 atoms): 1,030 to 1,570 s each on 4 vCPUs (AMD EPYC).", "r²SCAN+rVV10 relaxation in VASP, 6 runs (98 to 102 atoms): 710 to 2,574 s each on 16 vCPUs (AMD EPYC, Intel Xeon).", "r²SCAN response to a field in VASP (98 atoms): 6,892 s on 16 vCPUs (AMD EPYC).", "r²SCAN+rVV10 force constants in VASP (98 atoms): 493 s on 16 vCPUs (Intel Xeon).", "r²SCAN+rVV10 elastic constants in VASP, 5 runs (98 to 102 atoms): 985 to 1,616 s each on 16 vCPUs (AMD EPYC, Intel Xeon).", "HSE06 levels in VASP, 4 runs (98 to 102 atoms): 155 to 274 s each on 16 vCPUs (AMD EPYC, Intel Xeon).", "r²SCAN optical spectrum in VASP, 4 runs (98 to 102 atoms): 445 to 905 s each on 16 vCPUs (AMD EPYC, Intel Xeon).", "r²SCAN response to a field in VASP, with no result, 3 runs: 94 to 9,435 s each on 16 vCPUs (AMD EPYC).", "r²SCAN+rVV10 elastic constants in VASP, with no result: 1,751 s on 16 vCPUs (AMD EPYC)."]}